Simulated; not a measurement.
{"formula": "Ni2Mo3O8", "space_group": "P6_3mc", "property": "band gap", "method": {"name": "HSE06, without phonons or spin–orbit coupling", "program": "dft", "known_error": "In our tests on 44 magnetic insulators of 3d metals, HSE06 missed the measured gap, mostly an edge of absorption, by 0.7 eV on average, and was usually too wide."}, "notes": ["Whether the gap is direct is judged in the zone of the magnetic cell, which is twice as large as the crystal's primitive cell and folds its bands.", "Excitations within a partly filled d shell can absorb light far below this gap.", "The remaining notes are on the crystal's structure and ground state.", "r²SCAN+U can choose the wrong magnetic order, or give one to a crystal that really has none.", "A U works against bonds between atoms of Mo or W, and favours moments in their place: in our tests with r²SCAN, it removed the pairs of MoO₂'s measured structure, and took the real La₂Mo₂O₇ from 9 to 67 meV per atom above the hull. This crystal has such bonds, so its energy above the hull is probably too high."], "values": {"band_gap_eV": 2.79, "gap_type": "direct", "least_direct_gap_eV": 2.79, "sizes_of_the_largest_moments_within_atomic_spheres_μB": {"Ni": 1.71}}, "measured": ["Measured: band gap 1.7 eV (polar hexagonal A2Mo3O8 (kamiokite type), single crystal, optical transmittance).", "Measured: ordered moment 1.1 μB (hexagonal, polar honeycomb M2Mo3O8 type, single crystal, for Ni, 2 K, single-crystal neutron diffraction).", "Measured: ordered moment 1.47 μB (hexagonal, polar honeycomb M2Mo3O8 type, single crystal, for Ni, 2 K, single-crystal neutron diffraction)."], "structure": {"cell": {"a": 5.745, "c": 9.937}, "sites": [["Ni", "2b", "1/3", "2/3", 0], ["Ni", "2b", "1/3", "2/3", 0.4379], ["Mo", "6c", 0.1456, 0.8544, 0.7007], ["O", "2a", 0, 0, 0.0584], ["O", "2b", "1/3", "2/3", 0.8027], ["O", "6c", 0.1691, 0.8309, 0.3165], ["O", "6c", 0.4886, 0.5114, 0.5843]], "relaxed_in": "r²SCAN+U (U = 2.4 eV on Ni and 2.7 eV on Mo)", "starting_structure": "a calculated one from the Materials Cloud three-dimensional crystals database, as copied in the data set Massive Atomic Diversity"}, "ground_state": {"method": "r²SCAN+U", "program": "dft", "energy_above_hull_meV_per_atom": 127, "band_gap_eV": 2.23, "magnetic_order": "antiferromagnetic"}, "run_times": {"this_property": ["HSE06 single point with band energies (52 atoms, 16 k-points, bands at 4 k-points, spin-polarised): 18 min on 32 vCPUs (AMD EPYC)."]}}